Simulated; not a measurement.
{"formula": "CaSn2Sb2", "space_group": "Cmcm", "property": "optical response and colour of a metal", "method": {"name": "r²SCAN+rVV10", "program": "dft", "known_error": "In our tests on 21 metals, its reflectance near 633 nm missed the measured one by 4 percentage points in the median, but by 19 to 28 in copper, TiN and AuAl₂, and in an earlier test by 38 in VN."}, "notes": ["The spectrum is that of independent particles, without local fields or spin–orbit coupling. The free electrons' damping isn't calculated, but taken as 0.1 eV. The transitions between bands are smeared by 0.1 eV, and their lifetimes, which would smooth peaks and dips, are left out.", "A reflectance is a flat surface's at normal incidence, and the colour is that of its mirror reflection in daylight. They and ε are means over polarisations. The film is free-standing and has that mean ε, and the sunlight is AM1.5G. The sphere is far smaller than the wavelength, and a value for a range is a mean over photon energy.", "Local fields would change ε most for light polarised perpendicular to its layers.", "The lowest plasmon is taken as the first energy at which ε₁ rises through zero with an ε₂ under 2, or under 5 if that zero is sharp. The strongest peak of energy loss can lie far higher. Over 8 eV ε₁ often grazes zero, so the plasmon can be many eV wide, and another zero could have counted. Its energy hasn't been tested against measurement."], "structure": {"cell": {"a": 4.411, "b": 28.065, "c": 4.534}, "sites": [["Ca", "4c", 0, 0.1625, 0.25], ["Sn", "4c", 0, 0.5517, 0.25], ["Sn", "4c", 0, 0.9482, 0.25], ["Sb", "4c", 0, 0.3693, 0.25], ["Sb", "4c", 0, 0.7508, 0.25]], "relaxed_in": "r²SCAN+rVV10", "starting_structure": "a calculated one from the Alexandria database"}, "values": {"unscreened_plasma_energy_of_free_electrons_eV": 3.71, "least_unscreened_plasma_energy_over_polarisations_eV": 1.75, "polarisation_of_plasmon_and_onset": "along c", "lowest_plasmon_eV": 13.83, "interband_onset_eV": null, "reflectance_percent": {"450 nm": 66, "550 nm": 71, "633 nm": 73, "650 nm": 72}, "permittivity_at_633_nm": {"ε1": -20, "ε2": 36}, "interband_ε2": {"0.5 eV": 104, "0.75 eV": 80, "1 eV": 59, "1.25 eV": 49, "1.5 eV": 40, "2 eV": 32, "3 eV": 14, "5 eV": 4.2}, "plasmonic_quality_−ε1/ε2_at_633_nm": 0.56, "colour_CIELAB": {"L*": 87, "a*": 0, "b*": 4, "C*": 4}, "sunlight_absorbed_by_an_opaque_piece_percent": 30, "daylight_through_a_10_nm_film_percent": 15, "width_of_hyperbolic_range_eV": 0.0, "absorption_of_a_small_sphere_in_water_um2_per_um3": {"400 to 700 nm": 11, "700 to 1350 nm": 2.7}, "mean_interband_ε2_from_800_to_2500_nm": 62}, "ground_state": {"method": "r²SCAN+rVV10", "program": "dft", "energy_above_hull_meV_per_atom": 135, "magnetic_order": "none"}, "notes_on_the_results": {"notes": ["The free electrons' plasma energy is 3.71 eV (4.4 along a, 1.8 along b and 4.4 along c). The plasmon is given for light polarised along c, where the crystal conducts best. That polarisation's ε₁ first rises through zero at 0.51 eV, but with an ε₂ of 130 that is too damped to count as a plasmon. The lowest zero that is sharp, or has little loss, is the plasmon at 13.83 eV.", "For light polarised along c, the ε₂ of the transitions between bands is already over 1 at 0.3 eV, the lowest energy that is looked at, so no onset is given. A clear window, in which it stays under 1 just above the plasmon, is looked for only where the plasmon lies under 5 eV.", "At 633 nm, depending on the polarisation, it reflects 73% along a, 71% along b and 76% along c, a contrast of 5 points.", "The absorption of a small sphere of it in water has no strong, clear peak between 0.5 and 5 eV, but rises to 105 μm² per μm³ by 5 eV. The sphere's plasmon needs ε₁ near −3.5 and a small ε₂.", "From 0.3 eV, the lowest energy that is looked at, to 1.76 eV, ε₁ is negative for one polarisation and positive for another. But to count as hyperbolic it has to be larger in size than ε₂ in both, and no such range is 0.05 eV wide. Within that stretch it comes nearest at 1.36 eV, where ε is −18 + 45i along a, 22 + 36i along b and −34 + 49i along c.", "The remaining notes are on the crystal's structure and ground state.", "The crystal lies 135 meV per atom above another structure of this formula, one from Alexandria in space group R-3m."]}, "run_times": {"this_property": ["r²SCAN+rVV10 single point with independent-particle optics (10 atoms, 200 k-points, 156 bands, k·p interpolation between the k-points): 5.1 min on 4 vCPUs (Intel Xeon)."]}}